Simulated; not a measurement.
{"series": "Ions by the loss of OH from SnHₙ(OH)2, in the gas", "what_changes": "the number of H ligands, n", "about": "These values are gathered from the members' own records, and the series may have further members that aren't given here. A pair of members is compared in the methods that have both. The methods disagree on it if two put it in opposite orders, each by more than any stated margin, and it's otherwise too close to tell if one is within that margin. Signs are counted likewise. A percentage is null where the mean size is within the margin. Agreement between methods doesn't show that they're right.", "quantities": [{"quantity": "the threshold at 0 K of dissociative attachment, with the electron on what is lost, in eV", "methods_and_checks": ["A threshold is the least energy that an electron has to bring for the parts at rest, with no barrier or resonance calculated, and a negative one means that the step gives out energy. Single points in PySCF, in a triple-zeta basis with diffuse functions (quadruple zeta for CCSD(T)), on ωB97X-D3(BJ) structures, with a shared spin–orbit shift and, unless the value is vertical, zero-point energy. A member may never have been made. Each ion has the lowest form that any start reached. Other isomers weren't searched for, and may lie lower. Thresholds of attachment aren't checked against measurements."], "members": [{"member": "e⁻ + Sn(OH)2 → Sn(OH) + OH⁻", "ωB97M-V": 2.38, "PBE0-D3(BJ)": 2.4, "r²SCAN-D4": 2.43, "B2GP-PLYP-D3(BJ)": 2.36, "CCSD(T)": 2.37}, {"member": "e⁻ + SnH(OH)2 → SnH(OH) + OH⁻", "ωB97M-V": 0.65, "PBE0-D3(BJ)": 0.78, "r²SCAN-D4": 0.87, "B2GP-PLYP-D3(BJ)": 0.59, "CCSD(T)": 0.59}, {"member": "e⁻ + SnH2(OH)2 → SnH2(OH) + OH⁻", "ωB97M-V": 2.23, "PBE0-D3(BJ)": 2.22, "r²SCAN-D4": 2.17, "B2GP-PLYP-D3(BJ)": 2.21, "CCSD(T)": 2.25}], "agreement": {"margin": 0.05, "all methods": {"on_each_member's_sign": {"agree": 3, "disagree": 0}, "on_each_pair's_order": {"agree": 3, "disagree": 0}}, "PBE0-D3(BJ) against ωB97M-V": {"on_each_member's_sign": {"agree": 3, "disagree": 0}, "on_each_pair's_order": {"agree": 3, "disagree": 0}, "mean_difference": 0.0467, "mean_absolute_difference_as_percent_of_the_mean_size": 3.0, "mean_absolute_difference_in_changes_between_members_as_percent_of_their_mean_size": 8.1}, "r²SCAN-D4 against ωB97M-V": {"on_each_member's_sign": {"agree": 3, "disagree": 0}, "on_each_pair's_order": {"agree": 3, "disagree": 0}, "mean_difference": 0.07, "mean_absolute_difference_as_percent_of_the_mean_size": 6.3, "mean_absolute_difference_in_changes_between_members_as_percent_of_their_mean_size": 16.2}, "B2GP-PLYP-D3(BJ) against ωB97M-V": {"on_each_member's_sign": {"agree": 3, "disagree": 0}, "on_each_pair's_order": {"agree": 3, "disagree": 0}, "mean_difference": -0.0333, "mean_absolute_difference_as_percent_of_the_mean_size": 1.9, "mean_absolute_difference_in_changes_between_members_as_percent_of_their_mean_size": 2.3}, "CCSD(T) against ωB97M-V": {"on_each_member's_sign": {"agree": 3, "disagree": 0}, "on_each_pair's_order": {"agree": 3, "disagree": 0}, "mean_difference": -0.0167, "mean_absolute_difference_as_percent_of_the_mean_size": 1.7, "mean_absolute_difference_in_changes_between_members_as_percent_of_their_mean_size": 4.6}}}, {"quantity": "the threshold at 0 K of dissociative ionisation, in eV", "methods_and_checks": ["A threshold is the least energy that an electron has to bring for the parts at rest, with no barrier or resonance calculated, and a negative one means that the step gives out energy. Single points in PySCF, in a triple-zeta basis with diffuse functions (quadruple zeta for CCSD(T)), on ωB97X-D3(BJ) structures, with a shared spin–orbit shift and, unless the value is vertical, zero-point energy. A member may never have been made. Each ion has the lowest form that any start reached. Other isomers weren't searched for, and may lie lower. The check that follows covers only the members that are marked as within it. On 16 measured thresholds of dissociative ionisation (of halomethanes, three hydrides and three carbonyls), ωB97M-V is off by a mean of 0.25 eV (2.1%), which passes the limit of 3% that was set beforehand, as do its trends."], "members": [{"member": "e⁻ + Sn(OH)2 → Sn(OH)⁺ + OH + 2 e⁻", "ωB97M-V": 10.76, "PBE0-D3(BJ)": 10.72, "r²SCAN-D4": 10.84, "B2GP-PLYP-D3(BJ)": 10.76, "CCSD(T)": 10.86}, {"member": "e⁻ + SnH2(OH)2 → SnH2(OH)⁺ + OH + 2 e⁻", "ωB97M-V": 11.38, "PBE0-D3(BJ)": 11.29, "r²SCAN-D4": 11.36, "B2GP-PLYP-D3(BJ)": 11.38, "CCSD(T)": 11.5}], "agreement": {"margin": 0.05, "all methods": {"on_each_member's_sign": {"agree": 2, "disagree": 0}, "on_each_pair's_order": {"agree": 1, "disagree": 0}}, "PBE0-D3(BJ) against ωB97M-V": {"on_each_member's_sign": {"agree": 2, "disagree": 0}, "on_each_pair's_order": {"agree": 1, "disagree": 0}, "mean_difference": -0.065, "mean_absolute_difference_as_percent_of_the_mean_size": 0.6, "mean_absolute_difference_in_changes_between_members_as_percent_of_their_mean_size": 8.1}, "r²SCAN-D4 against ωB97M-V": {"on_each_member's_sign": {"agree": 2, "disagree": 0}, "on_each_pair's_order": {"agree": 1, "disagree": 0}, "mean_difference": 0.03, "mean_absolute_difference_as_percent_of_the_mean_size": 0.5, "mean_absolute_difference_in_changes_between_members_as_percent_of_their_mean_size": 16.1}, "B2GP-PLYP-D3(BJ) against ωB97M-V": {"on_each_member's_sign": {"agree": 2, "disagree": 0}, "on_each_pair's_order": {"agree": 1, "disagree": 0}, "mean_difference": 0.0, "mean_absolute_difference_as_percent_of_the_mean_size": 0.0, "mean_absolute_difference_in_changes_between_members_as_percent_of_their_mean_size": 0.0}, "CCSD(T) against ωB97M-V": {"on_each_member's_sign": {"agree": 2, "disagree": 0}, "on_each_pair's_order": {"agree": 1, "disagree": 0}, "mean_difference": 0.11, "mean_absolute_difference_as_percent_of_the_mean_size": 1.0, "mean_absolute_difference_in_changes_between_members_as_percent_of_their_mean_size": 3.2}}}, {"quantity": "the threshold at 0 K of dissociative attachment, with the electron on what remains, in eV", "methods_and_checks": ["A threshold is the least energy that an electron has to bring for the parts at rest, with no barrier or resonance calculated, and a negative one means that the step gives out energy. Single points in PySCF, in a triple-zeta basis with diffuse functions (quadruple zeta for CCSD(T)), on ωB97X-D3(BJ) structures, with a shared spin–orbit shift and, unless the value is vertical, zero-point energy. A member may never have been made. Each ion has the lowest form that any start reached. Other isomers weren't searched for, and may lie lower. Thresholds of attachment aren't checked against measurements."], "members": [{"member": "e⁻ + Sn(OH)2 → Sn(OH)⁻ + OH", "ωB97M-V": 3.29, "PBE0-D3(BJ)": 3.08, "r²SCAN-D4": 3.08, "B2GP-PLYP-D3(BJ)": 3.31, "CCSD(T)": 3.28}, {"member": "e⁻ + SnH2(OH)2 → SnH2(OH)⁻ + OH", "ωB97M-V": 1.87, "PBE0-D3(BJ)": 1.8, "r²SCAN-D4": 1.8, "B2GP-PLYP-D3(BJ)": 1.9, "CCSD(T)": 1.93}], "agreement": {"margin": 0.05, "all methods": {"on_each_member's_sign": {"agree": 2, "disagree": 0}, "on_each_pair's_order": {"agree": 1, "disagree": 0}}, "PBE0-D3(BJ) against ωB97M-V": {"on_each_member's_sign": {"agree": 2, "disagree": 0}, "on_each_pair's_order": {"agree": 1, "disagree": 0}, "mean_difference": -0.14, "mean_absolute_difference_as_percent_of_the_mean_size": 5.4, "mean_absolute_difference_in_changes_between_members_as_percent_of_their_mean_size": 9.9}, "r²SCAN-D4 against ωB97M-V": {"on_each_member's_sign": {"agree": 2, "disagree": 0}, "on_each_pair's_order": {"agree": 1, "disagree": 0}, "mean_difference": -0.14, "mean_absolute_difference_as_percent_of_the_mean_size": 5.4, "mean_absolute_difference_in_changes_between_members_as_percent_of_their_mean_size": 9.9}, "B2GP-PLYP-D3(BJ) against ωB97M-V": {"on_each_member's_sign": {"agree": 2, "disagree": 0}, "on_each_pair's_order": {"agree": 1, "disagree": 0}, "mean_difference": 0.025, "mean_absolute_difference_as_percent_of_the_mean_size": 1.0, "mean_absolute_difference_in_changes_between_members_as_percent_of_their_mean_size": 0.7}, "CCSD(T) against ωB97M-V": {"on_each_member's_sign": {"agree": 2, "disagree": 0}, "on_each_pair's_order": {"agree": 1, "disagree": 0}, "mean_difference": 0.025, "mean_absolute_difference_as_percent_of_the_mean_size": 1.4, "mean_absolute_difference_in_changes_between_members_as_percent_of_their_mean_size": 4.9}}}]}